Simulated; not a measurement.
{"formula": "Cs3Bi(PO4)2", "space_group": "P-3m1", "property": "refractive index and optical absorption", "method": {"name": "r²SCAN by independent particles, moved to HSE06's gap, without excitons, local fields, phonons or spin–orbit coupling", "program": "dft", "known_error": "In our tests on 54 crystals with direct gaps over 1.2 eV, it missed the refractive index measured below the gap by 3% on average, while Abbe numbers were about a quarter too high, and absorption near the edge was often only half the measured."}, "notes": ["If p, d or f levels of Bi form a band edge, spin–orbit coupling mixes them, which can brighten a weak or forbidden transition, though not one that parity forbids, and can shrink the spread between polarisations.", "The onsets share the error of HSE06's gap. In our tests on 56 compounds of Tl, Pb or Bi, HSE06 without spin–orbit coupling missed the measured gap by 0.5 eV on average, and was usually too wide.", "The remaining notes are on the crystal's structure and ground state.", "With spin–orbit coupling a gap in r²SCAN is usually too narrow, so it needn't be nearer the real one than the gap without."], "caution": "Some of these results are doubtful; see the notes after them.", "structure": {"cell": {"a": 5.862, "c": 8.64}, "sites": [["Cs", "1a", 0, 0, 0], ["Cs", "2d", "1/3", "2/3", 0.2316], ["Bi", "1b", 0, 0, 0.5], ["P", "2d", "1/3", "2/3", 0.7167], ["O", "2d", "1/3", "2/3", 0.893], ["O", "6i", 0.1888, 0.8112, 0.6571]], "relaxed_in": "r²SCAN", "starting_structure": "a calculated one, made by putting other elements into a structure from the Materials Project or the Crystallography Open Database and relaxing it with the learned potential PET-OMat"}, "values": {"refractive_index_at_long_wavelengths": 1.74, "electronic_permittivity": 3.02, "refractive_index_at_589_nm": 1.76, "refractive_index_at_589_nm_by_polarisation": {"across c": 1.77, "along c": 1.75}, "birefringence_at_long_wavelengths": 0.013, "birefringence_at_589_nm": 0.013, "abbe_number": 46, "onset_of_direct_absorption_at_1_per_μm_eV": 5.91, "onset_above_band_gap_eV": 0.8, "onset_of_direct_absorption_at_10_per_μm_eV": 6.13, "direct_absorption_at_589_nm_per_μm": 0, "efficiency_of_an_ideal_solar_cell_0.5_μm_thick_by_direct_absorption_percent": 0.0}, "ground_state": {"method": "r²SCAN", "program": "dft", "energy_above_hull_meV_per_atom": 17, "magnetic_order": "none"}, "notes_on_the_results": {"notes": ["Every transition is moved up by 0.98 eV, which makes the least direct gap 5.29 eV, as in HSE06. The band gap in HSE06 is 5.11 eV, and without phonons nothing is absorbed between the two.", "The transition across r²SCAN's least direct gap, at A, is weak: its Kane energy 2|p|²/m is 0.22 eV, as a mean over polarisations (0.34 across c and 0.00 along c). That is summed over the 2 transitions within about 0.03 eV of the lowest. The first transition at that point whose mean Kane energy is 1 eV or more lies 1.09 eV higher.", "Direct absorption that is under 1 per μm, but can still matter in a thick piece, begins at the least direct gap of 5.29 eV.", "Some polarisation reaches 1 per μm at 5.67 eV, and at 5.95 eV all of them do, a spread of 0.28 eV. By axis, it is first reached at 5.67 eV across c and 5.95 eV along c.", "Up to 12 eV, the mean ε₂, smoothed by 0.1 eV, has peaks of 2.7 at 7.1 eV, 2.9 at 8.1 eV, 3.0 at 10.8 eV and 2.7 at 11.7 eV.", "Spin–orbit coupling, which is left out, narrows the least direct gap by 0.80 eV, and may move the onsets by as much.", "The remaining notes are on the crystal's structure and ground state.", "The crystal lies 17 meV per atom above another structure of this formula, one built by analogy with a form of Cs₃GdP₂O₈, in space group P2_1.", "Without spin–orbit coupling, a wide gap in r²SCAN of an oxide of Bi is typically within about 10% of the measured edge of absorption."]}, "run_times": {"this_property": ["HSE06 single point with band energies (14 atoms, 36 k-points, bands at 4 k-points): 16 s on 16 vCPUs (AMD EPYC).", "r²SCAN single point with independent-particle optics (14 atoms, 100 k-points, 101 bands, k·p interpolation between the k-points): 28 s on 4 vCPUs (AMD EPYC).", "r²SCAN single point with independent-particle optics (14 atoms, 100 k-points, 1 k-point for the optics, 28 empty bands): 12 s on 4 vCPUs (AMD EPYC).", "Together these used 6.9 vCPU-minutes."]}}